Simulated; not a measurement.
{"formula": "BaS3", "space_group": "P2_12_12", "property": "point defect", "of": {"defect": "Ba vacancy", "site": ["Ba", "2b", 0, 0.5, 0.9727]}, "method": {"name": "r²SCAN+rVV10 supercell at one k-point, searched from several starting structures in PBEsol, corrected for its size, and set against HSE06's band edges", "program": "VASP 6.6.1, with our DFT code for the band edges and the permittivity, and pydefect 0.10.1 for the correction"}, "notes": ["Charges from +4 to −2 were calculated, in a supercell of 48 atoms whose images lie 9.8 Å apart. There, at one mean-value k-point, away from Γ, VASP relaxed 21 defect structures with PBEsol, and then, with r²SCAN+rVV10, the best at each charge that the defect held. A relaxation stops, often at its first step in the second functional, once it is predicted to gain under 4 meV more in the first or 8 meV in the second, and that gain is counted. One that runs out of steps may have up to 50 meV left. The size correction (after Kumagai and Oba) uses a static permittivity of 9.4 to 13.2 by axis. Of two sites it is on the one that is lowest at a charge of 0, by 0.03 eV in PBEsol. Its other charges were started only there, and on another site its levels may differ.", "Each charge's spin was chosen at a k-point that splits degenerate levels, and in PBEsol unless another came close there, so a higher one may be the true one.", "The remaining notes are on the crystal's structure and ground state.", "A real form can lie above another if it is made at high pressure or temperature. DFT can also misrank two forms, as r²SCAN puts rutile above anatase, and hcp Co above bcc.", "The gap in r²SCAN+rVV10 is typically 20 to 30% too narrow, by our tests."], "caution": "Some of these results are doubtful; see the notes after them.", "values": {"stable_charges": null, "transition_levels": null, "formation_energy_with_fermi_level_at_valence_band_top_eV": null, "formation_energy_with_fermi_level_in_mid_gap_eV": null}, "structure": {"cell": {"a": 8.424, "b": 9.987, "c": 5.043}, "sites": [["Ba", "2a", 0, 0, 0.0142], ["Ba", "2b", 0, 0.5, 0.9727], ["S", "4c", 0.1861, 0.2092, 0.5925], ["S", "4c", 0.2447, 0.0076, 0.5308], ["S", "4c", 0.2499, 0.2491, 0.9857]], "relaxed_in": "r²SCAN+rVV10", "starting_structure": "a calculated one from the Materials Project"}, "ground_state": {"method": "r²SCAN+rVV10", "program": "our DFT code", "energy_above_hull_meV_per_atom": 59, "magnetic_order": "none"}, "notes_on_the_results": {"notes": ["The band edges are HSE06's, by our DFT code, 2.0 eV apart. Aligned by the mean electrostatic potential, HSE06's valence-band top lies 0.42 eV below r²SCAN+rVV10's, and its conduction-band bottom 0.32 eV above r²SCAN+rVV10's, whose gap is 1.25 eV with the supercell's settings. Unless it is said below, a deep level stays put while those edges move, so its depth changes by that edge's shift.", "The defect's levels aren't settled, since at a charge of +3, +2 and +1 the whole cell rearranged. Started from the same rearrangement, the perfect supercell falls by 0.40 eV in PBEsol, so at the search's rough settings the crystal itself isn't stable.", "The study goes on without counting those runs of the defect, so none of the numbers below is settled. That leaves no calculated state at a charge of +3 and +2, though one there may be stable. It may lie far lower, so any formation energy below may be far too high, and any charge beyond those that were calculated is a guess. As the Fermi level rises through the gap, the defect's charge goes from +1 to 0, then −1, then −2. (+1/0) lies 0.40 eV above the valence-band top and 1.59 eV below the conduction-band bottom. (0/−1) lies 0.61 eV above the valence-band top and 1.38 eV below the conduction-band bottom. (−1/−2) lies 0.95 eV above the valence-band top and 1.04 eV below the conduction-band bottom. But one of the defect's orbitals is on the border between those that move with their band edge and those that don't, which leaves its donor level (between 1.59 and 1.99 eV below the conduction-band bottom) unsettled.", "At a charge of 0, with two unpaired electrons and 54% of the atoms' spin on six S, its 10 nearest S (at first 3.27 to 3.82 Å away) move about 0.05 Å outwards. At a charge of −1, with one unpaired electron and 66% of the atoms' spin on six S, its 10 nearest S (at first 3.27 to 3.82 Å away) move about 0.05 Å outwards. At a charge of +1, with three unpaired electrons, its 10 nearest S (at first 3.27 to 3.82 Å away) move about 0.05 Å outwards. At a charge of −2, its 10 nearest S (at first 3.27 to 3.82 Å away) move about 0.05 Å outwards.", "Formation energy, not settled: 0.76 eV with the Fermi level in mid-gap (0.80 eV at the valence-band top and −1.22 eV at the conduction-band bottom), under the conditions of growth that favour the defect most, with a chemical potential, counted from the element at 0 K, of −5.07 eV for Ba, in equilibrium with elemental S and solid BaS₂ from the Materials Project. Where the energy is below zero, the defect would form until it had moved the Fermi level. These energies put the crystal 6 meV per atom above its competing phases of other formulas, which is within the functional's error, so it is taken as level with them, which narrows the chemical potentials' range or fixes them.", "At a charge of −1 the defect can capture an electron from the conduction-band bottom, which frees 1.04 eV. Its luminescence isn't settled, since its levels aren't, so these numbers are only for information. The atoms then move, by 2.3 amu^½ Å in mass-weighted distance, and give 0.24 eV to phonons, so the emission peaks at 0.80 eV. Of that relaxation, 0.13 eV is the correction for the cell's size, mostly for the ions' polarisation beyond it. The motion and its forces are only those within the cell. By the forces that set off that motion, the phonons' mean energy is 29 meV, and so the Huang–Rhys factor is 8.3. That makes the band 0.20 eV wide at half its height in the cold, and 0.28 eV at 300 K. The two states' parabolas cross 0.65 eV up, which is the classical barrier to capture without light. Any error in HSE06's gap passes into these energies.", "At a charge of +4, +3, +2 and +1 at least one starting structure didn't settle, or rearranged the whole cell, and is left out.", "These further numbers aren't settled. States at a charge of +3, +2 and +1 aren't counted, since the whole cell rearranged. If they are counted, then by r²SCAN+rVV10's own states, at +3, +2, +1, 0, −1 and −2, (+1/0) lies 0.53 eV above the valence-band top, the uncounted state at a charge of +3 misses being stable by 0.31 eV and the uncounted state at a charge of +2 misses being stable by 0.27 eV. A carrier in a wide orbital is counted from its band edge there, and moves with it from r²SCAN to HSE06. The energy of so spread a hole depends on the cell. At its one k-point, the perfect crystal's highest filled level lies 0.09 eV below the valence-band top. A rearranged cell's energy may include the 0.40 eV that the perfect supercell gains too.", "The remaining notes are on the crystal's structure and ground state.", "The crystal lies 59 meV per atom above another structure of this formula, one from the Materials Project in space group P-42_1m."], "on_the_method": {"known_error": "This sort of defect wasn't checked systematically, but donors' levels deeper than 0.1 eV were 0.4 eV from measured ones on average, and anion vacancies' 0.6 eV; formation energies were 0.5 eV off for Schottky and Frenkel pairs, nearly all in halides, and a like calculation of neutral oxygen vacancies was 0.8 eV off."}}, "run_times": {"this_property": ["Our DFT code, r²SCAN single point, 2 runs (16 atoms): 26 s (24 k-points) and 27 s (96 k-points) on 4 vCPUs (Intel Xeon).", "Our DFT code, r²SCAN single point with band energies (16 atoms, 24 k-points, bands at 54 k-points): 11 s on 16 vCPUs (AMD EPYC).", "Our DFT code, r²SCAN single point with band energies, 2 runs (16 atoms, 24 k-points): 19 s (bands at 22 k-points) and 20 s (bands at 21 k-points) on 4 vCPUs (AMD EPYC).", "Our DFT code, HSE06 single point with band energies (16 atoms, 32 k-points, bands at 3 k-points): 2.0 min on 32 vCPUs (AMD EPYC).", "Our DFT code, r²SCAN single point with band energies (16 atoms, 54 k-points, bands at 4 k-points): 17 s on 4 vCPUs (AMD EPYC).", "Our DFT code, r²SCAN DFPT Γ-point phonons, permittivity and Born charges with their ground state (16 atoms, 48 k-points, further k-points of its own for the field's response): 83 s on 16 vCPUs (AMD EPYC).", "pydefect, finite-size charge corrections, 26 runs: 2 to 3 s each on 4 vCPUs, summing to 67 s.", "Its runs, timed or not, include those on the perfect crystal, and any on an element, but not those behind its hull of competing phases."]}}